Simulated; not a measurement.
{"formula": "Ba2AlSbS5", "space_group": "Pnma", "property": "electric field gradients and quadrupole couplings", "method": {"name": "r²SCAN+rVV10", "program": "dft", "known_error": "In our tests on 74 crystals, 83 quadrupole couplings of various elements lay typically 10% from the measured ones, and within 25% four times in five, though small ones can be far off."}, "notes": ["The gradients are for atoms at rest. Vzz is the tensor's principal value of largest size. A coupling is the size of eQVzz/h, for the isotope's tabulated quadrupole moment Q (Stone, IAEA, INDC(NDS)-0833, 2021). A site's number counts its element's sites in the structure's order.", "Spin–orbit coupling is left out, which can move the gradients at and beside Sb. In our tests it moved some heavy elements' by next to nothing, and Bi's in Bi₂Se₃ by over half.", "The remaining notes are on the crystal's structure and ground state.", "The gap in r²SCAN+rVV10 is typically 20 to 30% too narrow, by our tests."], "caution": "Some of these results are doubtful; see the notes after them.", "values": {"sites": {"Ba": {"Vzz_1e21_V_per_m2": -2.42, "asymmetry": 0.88, "isotope": "137Ba", "quadrupole_coupling_size_MHz": 13.8, "highest_NQR_line_MHz": 7.74}, "Al": {"Vzz_1e21_V_per_m2": 1.6, "asymmetry": 0.9, "isotope": "27Al", "quadrupole_coupling_size_MHz": 5.66, "highest_NQR_line_MHz": 1.52}, "Sb": {"Vzz_1e21_V_per_m2": -24.7, "asymmetry": 0.44, "Vzz_axis": "at 36° to its shortest bond (to S)", "isotope": "121Sb", "quadrupole_coupling_size_MHz": 324, "highest_NQR_line_MHz": 93.8}, "S1": {"Vzz_1e21_V_per_m2": 3.32, "asymmetry": 0.27, "isotope": "33S", "quadrupole_coupling_size_MHz": 5.57, "highest_NQR_line_MHz": 2.82}, "S2": {"Vzz_1e21_V_per_m2": 3.85, "asymmetry": 0.09, "isotope": "33S", "quadrupole_coupling_size_MHz": 6.46, "highest_NQR_line_MHz": 3.24}, "S3": {"Vzz_1e21_V_per_m2": 12.2, "asymmetry": 0.07, "isotope": "33S", "quadrupole_coupling_size_MHz": 20.4, "highest_NQR_line_MHz": 10.2}, "S4": {"Vzz_1e21_V_per_m2": 8.99, "asymmetry": 0.91, "isotope": "33S", "quadrupole_coupling_size_MHz": 15.1, "highest_NQR_line_MHz": 8.52}}}, "structure": {"cell": {"a": 12.155, "b": 8.886, "c": 8.959}, "sites": [["Ba", "8d", 0.1769, 0.0072, 0.12], ["Al", "4c", 0.4058, 0.25, 0.3255], ["Sb", "4c", 0.4772, 0.25, 0.975], ["S", "4c", 0.0063, 0.25, 0.9714], ["S", "4c", 0.228, 0.25, 0.3805], ["S", "4c", 0.2892, 0.25, 0.8805], ["S", "8d", 0.0545, 0.5525, 0.6744]], "relaxed_in": "r²SCAN+rVV10", "starting_structure": "a calculated one from the Open Quantum Materials Database"}, "ground_state": {"method": "r²SCAN+rVV10", "program": "dft", "energy_above_hull_meV_per_atom": 0, "magnetic_order": "none"}, "notes_on_the_results": {"notes": ["By Löwdin's projections, Sb's p orbital along the axis of Vzz holds 0.92 electrons, and the two across it 0.71 each on average. These counts move charge from anions to cations, so they compare only between sites with like neighbours, and to about 0.03 electron. In our tests such counts followed large changes of a gradient, but not always those of about 10%.", "Where the asymmetry is near 1, Vzz's sign and axis say little."]}, "run_times": {"this_property": ["r²SCAN+rVV10 single point with electric field gradients (36 atoms, 36 k-points): 21 s on 16 vCPUs (AMD EPYC).", "r²SCAN+rVV10 single point (36 atoms, 36 k-points): 34 s on 16 vCPUs (AMD EPYC).", "Together these used 15 vCPU-minutes."]}}